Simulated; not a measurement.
{"title": "W dissolved in CoSi₂", "series": ["Guests in CoSi₂, between the sites", "Guests in CoSi₂, on the Co site", "Guests in CoSi₂, on the Si site", "W in silicides, between the sites", "W in silicides, on a metal's site", "W in silicides, on a non-metal's site"], "method": "Plane-wave PAW DFT in our DFT code, in a neutral periodic cell of the ideal crystal, of fixed size, at 0 K, with no zero-point energy or spin–orbit coupling. The learned potential PET-OMat-S 1.0 proposed starting structures, and gives none of the values. r²SCAN relaxed them with quicker settings: a 2×2×2 k-mesh, a smearing of 0.2 eV, coarser grids, larger cores for a host's late metals, and plane waves that fade out around 390 eV. r²SCAN's energies are single points at those structures, on a 5×5×5 mesh (interpolated from a coarser one) with that cutoff at 510 eV and a search for lower electronic and magnetic states, and are extrapolated from a smearing of 0.1 eV to none. PBEsol, RPBE and optB86b-vdW gave single points on the coarse mesh, with spin only where r²SCAN has moments and with those structures stretched to each one's own lattice, and take r²SCAN's correction for the mesh.", "definitions": "A solution energy is that of putting one guest atom in the crystal, and is positive where that costs energy. The guest comes from body-centred cubic W. A removed host atom goes to a reservoir at either of two limits. Each is where the host meets that pure element (hexagonal close-packed Co; diamond-cubic Si) or, if that comes first, where the other element's vacancies cost nothing. Each method has its own limits, which are named as in r²SCAN. These are outer bounds, which ignore antisites, the host's other compounds and any that the guest would form. A relaxation volume is by how much the defect would swell a free crystal, from the cell's pressure. The strain energy is roughly what that swelling would take off the solution energy, and hasn't been taken off. A route's highest saddle includes the making of any vacancy, and so is its activation energy in equilibrium, along its easiest direction. Routes and sites that aren't listed aren't compared, and may be lower.", "known_errors": "These solution energies haven't been checked against measurements. Interstitials' barriers in compounds haven't been checked against measurements. In compounds, activation energies were on average 51% off the measured ones, and 9 of 10 were too high. That misses our mark for the values. In tests, a final mesh 1.6 times as dense moved 9 solution energies by 0.03 eV on average (0.9% of their size, and 0.06 eV at most). Cells of twice the size moved 15 solution energies by 0.05 eV on average (1.4% of their size, and 0.19 eV at most). VASP in our DFT code's place moved 9 solution energies by 0.01 eV on average (0.3% of their size, and 0.03 eV at most).", "doubts": ["Some of these results are doubtful; see the notes after them."], "host": {"name": "CoSi₂", "structure": "fluorite", "space_group": "Fm-3m (225)", "r²SCAN lattice constants, Å": [5.316, 5.316, 5.316], "r²SCAN bulk modulus, GPa": 197, "supercell": "192 sites, at least 15.04 Å from their images", "formation energy, eV per atom": {"r²SCAN": -0.41, "PBEsol": -0.58, "RPBE": -0.41, "optB86b-vdW": -0.45}, "r²SCAN mean Bader charges, e": {"Co": -1.16, "Si": 0.58}, "r²SCAN chemical potentials, in eV from the pure elements'": {"Co-rich": {"Co": 0.0, "Si": -0.62}, "Si-rich": {"Co": -1.23, "Si": 0.0}}}, "sites": {"on the Co site": {"solution energy, eV": {"against pure Co": {"r²SCAN": 3.24, "PBEsol": 3.48, "RPBE": 3.11, "optB86b-vdW": 3.3}, "Co-rich": {"r²SCAN": 3.24, "PBEsol": 3.48, "RPBE": 3.11, "optB86b-vdW": 3.3}, "Si-rich": {"r²SCAN": 2.01, "PBEsol": 1.75, "RPBE": 1.87, "optB86b-vdW": 1.95}}, "agreement": "r²SCAN, PBEsol, RPBE and optB86b-vdW put its value against pure Co from 3.11 to 3.48 eV, a spread of 11% of r²SCAN's value.", "in r²SCAN": {"guest's nearest atoms' distances, Å": {"Si": [2.38, 2.42, 2.42, 2.43, 2.6, 2.6, 2.6, 2.75]}, "guest's Bader charge, e": -0.22, "guest's Bader volume, Å³": 17.8, "guest's moment, μB": 0.0, "relaxation volume, Å³": 10.9, "those distances in the perfect crystal, Å": {"Si": [2.3, 2.3, 2.3, 2.3, 2.3, 2.3, 2.3, 2.3]}, "guest's distance from the site, Å": 0.62, "largest move of a host atom, Å": 0.7, "strain energy of the fixed cell, eV": 0.03, "atoms around the guest (x y z from it, Å)": "Si 1.38 -1.37 1.38; Si -1.91 -1.05 1.06; Si 1.06 -1.05 -1.91; Si 1.06 1.91 1.06; Si -1.69 1.69 1.02; Si 1.02 1.69 -1.69; Si -1.69 -1.02 -1.70; Si -1.59 1.59 -1.59; Co -0.37 -2.27 2.27; Co 2.27 -2.27 -0.37; Co 2.28 0.38 2.28"}}, "on the Si site": {"solution energy, eV": {"against pure Si": {"r²SCAN": 0.97, "PBEsol": 1.15, "RPBE": 0.87, "optB86b-vdW": 0.93}, "Co-rich": {"r²SCAN": 0.36, "PBEsol": 0.28, "RPBE": 0.25, "optB86b-vdW": 0.25}, "Si-rich": {"r²SCAN": 0.97, "PBEsol": 1.15, "RPBE": 0.87, "optB86b-vdW": 0.93}}, "agreement": "r²SCAN, PBEsol, RPBE and optB86b-vdW put its value against pure Si from 0.87 to 1.15 eV, a spread of 29% of r²SCAN's value.", "in r²SCAN": {"guest's nearest atoms' distances, Å": {"Co": [2.32, 2.32, 2.32, 2.32], "Si": [2.69, 2.69, 2.69, 2.7, 2.7, 2.7]}, "guest's Bader charge, e": 0.87, "guest's Bader volume, Å³": 14.4, "guest's moment, μB": 0.0, "relaxation volume, Å³": 6.3, "those distances in the perfect crystal, Å": {"Co": [2.3, 2.3, 2.3, 2.3], "Si": [2.66, 2.66, 2.66, 2.66, 2.66, 2.66]}, "guest's distance from the site, Å": 0.0, "largest move of a host atom, Å": 0.04, "strain energy of the fixed cell, eV": 0.01, "atoms around the guest (x y z from it, Å)": "Co -1.34 1.34 1.34; Co -1.34 -1.34 -1.34; Co 1.34 -1.34 1.34; Co 1.34 1.34 -1.34; Si 0.00 0.00 2.69; Si 0.00 2.69 0.00; Si 2.69 0.00 0.00; Si -2.70 0.00 0.00; Si 0.00 -2.70 0.00; Si 0.00 0.00 -2.70"}}, "added, as an interstitial": {"solution energy, eV": {"r²SCAN": 0.81, "PBEsol": 0.71, "RPBE": 0.75, "optB86b-vdW": 0.86}, "agreement": "r²SCAN, PBEsol, RPBE and optB86b-vdW put it from 0.71 to 0.86 eV, a spread of 19% of r²SCAN's value.", "in r²SCAN": {"form": "The guest lies off the sites, 2.3 Å from the nearest.", "guest's nearest atoms' distances, Å": {"Si": [2.48, 2.49, 2.49, 2.49, 2.49, 2.49, 2.49, 2.49], "Co": [2.64, 2.64, 2.64, 2.64, 2.64, 2.64]}, "guest's Bader charge, e": 0.33, "guest's Bader volume, Å³": 12.9, "guest's moment, μB": 0.0, "relaxation volume, Å³": 14.1, "atoms around the guest (x y z from it, Å)": "Si -1.43 -1.43 -1.43; Si 1.43 -1.44 -1.44; Si -1.44 -1.44 1.43; Si 1.44 -1.43 1.44; Si 1.43 1.44 1.43; Si -1.43 1.44 1.44; Si -1.44 1.43 -1.44; Si 1.44 1.44 -1.43; Co 0.00 -2.64 0.00; Co 0.00 0.00 -2.64; Co 0.00 0.00 2.64; Co 2.64 0.00 0.00; Co -2.64 0.00 0.00; Co 0.00 2.64 0.00", "strain energy of the fixed cell, eV": 0.05}}}, "compared": {"Co-rich": {"lowest of these sites": {"r²SCAN": "Si site", "PBEsol": "Si site", "RPBE": "Si site", "optB86b-vdW": "Si site"}, "each route's highest saddle over the guest on its lowest site, eV": {"as an interstitial": {"r²SCAN": 3.61, "PBEsol": 3.47, "RPBE": 3.42, "optB86b-vdW": 3.59}, "by Co vacancies": {"r²SCAN": 6.5, "PBEsol": 6.98, "RPBE": 6.34, "optB86b-vdW": 6.64}}, "lowest of these routes": {"r²SCAN": "as an interstitial", "PBEsol": "as an interstitial", "RPBE": "as an interstitial", "optB86b-vdW": "as an interstitial"}}, "Si-rich": {"lowest of these sites": {"r²SCAN": "interstitial", "PBEsol": "interstitial", "RPBE": "interstitial", "optB86b-vdW": "interstitial"}, "each route's highest saddle over the guest on its lowest site, eV": {"as an interstitial": {"r²SCAN": 3.15, "PBEsol": 3.04, "RPBE": 2.92, "optB86b-vdW": 2.99}, "by Co vacancies": {"r²SCAN": 3.58, "PBEsol": 3.08, "RPBE": 3.37, "optB86b-vdW": 3.36}}, "lowest of these routes": {"r²SCAN": "as an interstitial", "PBEsol": "as an interstitial", "RPBE": "as an interstitial", "optB86b-vdW": "as an interstitial"}}}, "notes_on_the_results": {"doubts": ["The route by Co vacancies has doubts, which its own record lists."]}, "run_times": ["r²SCAN relaxation of the perfect supercell, in our DFT code (192 atoms): 121 s on 16 vCPUs (AMD EPYC).", "r²SCAN single points at the full cutoff, on the fine mesh with a search for lower electronic states, and on the coarse mesh, in our DFT code, 5 runs (192 to 193 atoms): 859 to 1,347 s each on 32 vCPUs (AMD EPYC, Intel Xeon).", "single points in PBEsol, RPBE, optB86b-vdW, in our DFT code, 4 runs (192 to 193 atoms): 211 to 805 s each on 8 vCPUs (AMD EPYC).", "relaxations of a reference crystal or molecule in each functional, in our DFT code, 8 runs (1 to 8 atoms): 6 to 29 s each on 8 vCPUs (AMD EPYC).", "a search for single sites' forms with the learned potential PET-OMat-S 1.0, which only proposes structures, 2 runs (192 atoms): 89 to 151 s each on 4 vCPUs (AMD EPYC).", "r²SCAN relaxations of one site, in our DFT code, 2 runs (192 atoms): 342 to 349 s each on 8 vCPUs (AMD EPYC).", "a search for forms and paths with the learned potential PET-OMat-S 1.0, which only proposes structures, 2 runs (193 atoms): 1,770 to 2,107 s each on 8 vCPUs (AMD EPYC).", "a stretch of the search for the lowest path, which is many r²SCAN relaxations and elastic bands, in our DFT code, 5 runs (193 atoms): 1,448 to 5,504 s each on 16 vCPUs (AMD EPYC, Intel Xeon)."]}